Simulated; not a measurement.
{"formula": "LiV3O8", "space_group": "P2_1/m", "property": "the electronic and static permittivities, Born charges and optical vibrations at Γ", "method": {"name": "the dielectric response, starting from the crystal as relaxed in revPBE", "program": "our DFT code", "run_in": "revPBE", "as_run": ["Our DFT code calculated the response to a field and the vibrations at Γ by perturbation theory in revPBE, for the relaxed crystal."], "by_quantity": ["birefringence: revPBE, of the electrons alone, at long wavelengths; in size", "refractive index: revPBE, of the electrons alone, at long wavelengths"], "in_general": "Perturbation theory gives the electronic permittivity and, except in most magnets, the Born charges. Where it can't take the ground state's functional, another stands in. Harmonic vibrations give the ions' part. Against measurements, r²SCAN's electronic permittivity was typically 5% off (HSE06's 2%), at worst 31% high or 66% low, and the top frequency 3%. Across 120 crystals, r²SCAN's static permittivity was typically 4% off below 20, and 21% above. Our DFT code gives the electrons' response and force constants. A repeat uses VASP. Our own scripts take slopes where runs give only forces or Berry phases, impose symmetry and sum rules, find the modes, and apply Gonze and Lee's formulas."}, "notes": ["Our DFT code calculated the response to a field and the vibrations at Γ by perturbation theory in revPBE, for the relaxed crystal."], "caution": "Some of these results are doubtful; see the notes after them.", "structure": {"cell": {"a": 7.167, "b": 3.589, "c": 12.024, "beta": 104.91}, "sites": [["Li", "2e", 0.1789, 0.25, 0.1838], ["V", "2e", 0.6877, 0.25, 0.0372], ["V", "2e", 0.7292, 0.25, 0.3111], ["V", "2e", 0.8829, 0.25, 0.5835], ["O", "2e", 0.045, 0.25, 0.4261], ["O", "2e", 0.1866, 0.25, 0.6739], ["O", "2e", 0.3988, 0.25, 0.9615], ["O", "2e", 0.5092, 0.25, 0.2355], ["O", "2e", 0.6891, 0.25, 0.459], ["O", "2e", 0.7899, 0.25, 0.6931], ["O", "2e", 0.8104, 0.25, 0.9403], ["O", "2e", 0.8511, 0.25, 0.1712]], "relaxed_in": "revPBE", "starting_structure": "a calculated one from the Materials Project"}, "values": {"electronic_permittivity": 5.17, "static_permittivity": null, "refractive_index": 2.274, "birefringence": 0.722, "lowest_optical_vibration_at_Γ_in_cm⁻¹": -74, "highest_vibration_at_Γ_without_the_longitudinal_shift_in_cm⁻¹": 1018, "highest_vibration_at_Γ_with_the_longitudinal_shift_in_cm⁻¹": 1023}, "notes_on_the_results": {"notes": ["Electronic permittivity ε∞, with the ions held: 6.65 along b, and from 3.45 to 5.42 in the plane of a and c, with a mean of 5.17. Well below the gap and above the vibrations, the mean gives a refractive index of 2.274, and the birefringence is 0.722.", "Born charges in e, as means over directions, with their range over an element's sites: Li +1.54, V +4.58 to +5.55, O −2.90 to −1.27.", "The static permittivity is too unsure to count as a result. A vibration at Γ is imaginary, at 74i cm⁻¹, so in revPBE the crystal would distort, unless zero-point motion or heat holds it. The ions' response holds only at a minimum. Moving the atoms along the vibration at 74i cm⁻¹ would lower the space group to P-1. From the electrons and the real vibrations alone, the static permittivity would be 605 along b, and from 17.8 to 43.1 in the plane of a and c, with a mean of 222.", "Optical vibrations at Γ, without the longitudinal shift, run from 74i to 1018 cm⁻¹, and number 69. Other imaginary ones lie at 74i and 24i cm⁻¹. The lowest one's kinetic energy is 95% Li, and the highest one's 74% O and 26% V. With the field that a long polar wave brings, the highest frequency in any direction is 1023 cm⁻¹."], "on_the_method": {"caveats": ["The static permittivity is too unsure to count as a result. A vibration at Γ is imaginary, at 74i cm⁻¹, so in revPBE the crystal would distort, unless zero-point motion or heat holds it.", "Other imaginary ones lie at 74i and 24i cm⁻¹."]}}, "run_times": {"this_calculation": ["Our DFT code, revPBE DFPT Γ-point phonons, permittivity and Born charges with their ground state (24 atoms, 48 k-points, further k-points of its own for the field's response): 64 s on 16 vCPUs (Intel Xeon)."]}}